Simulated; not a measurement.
{"formula": "Tl2PuO2Cl4", "space_group": "C2/m", "property": "orbital make-up of the electronic states", "method": {"name": "r²SCAN+U (U = 1 eV on Pu), with Löwdin's projections of the states", "program": "dft", "known_error": "We haven't tested it with a U on an f shell, and without a U another choice of orbitals often changes a share by 10 to 60% of itself, and typically moves a centre by 0.1 eV, or by 0.3 for an early metal's d and 0.7 for a metal's p."}, "notes": ["The DFT code projects the states on free atoms' orbitals, made orthogonal by Löwdin's method, and our own script averages over energy, so counts and shares are approximate.", "A shell's centre is the mean energy of the middle 80% of its filled states, over all its element's atoms, and its marks are the means around their 10% and 90% points. Its count includes its share of the bonds, so a formally empty shell has one too.", "What a shell has below the lowest energy that is counted, as in the 2s bands of N, O and F, is left out, so its count can be short.", "Energies are from the valence-band top, and states are counted down to −12 eV, or −17 for Tl 6s. A shell may have gaps between its marks, so its centre is a mean and needn't be a level. Weight in a distant band can pull a mark far out, and the centre too.", "The U lowers the filled states of the shell that it acts on and raises the empty ones, so these figures depend on its size.", "In reality the 5f states of Pu are much changed by spin–orbit coupling and by correlation, which are left out, so their figures are only a rough guide.", "The shares of the highest filled and the lowest empty state are means over any states that are degenerate with them. Those within 0.3 eV can differ, since a flatter band nearby can outweigh that state.", "The rest of the states lies in shells that aren't named, such as most elements' outer s, or in no orbital, as between the atoms. Most metals' empty p shells aren't projected on, so their neighbours' counts and shares take in part of that weight.", "The d shell of Pu is wide enough to take in part of the neighbours' states, so its weight in the filled states can be too high.", "These states are calculated without spin–orbit coupling, which would split Tl 6p.", "The remaining notes are on the crystal's structure and ground state.", "r²SCAN+U can choose the wrong magnetic order, or give one to a crystal that really has none."], "caution": "The crystal's structure or ground state is in some doubt; see the notes after the results.", "structure": {"cell": {"a": 11.384, "b": 7.572, "c": 5.443, "beta": 88.26}, "sites": [["Tl", "4i", 0.348, 0, 0.27], ["Pu", "2a", 0, 0, 0], ["O", "4i", 0.111, 0, 0.7755], ["Cl", "8j", 0.1179, 0.2564, 0.2294]], "relaxed_in": "r²SCAN+U (U = 1 eV on Pu)", "starting_structure": "a calculated one, made by putting other elements into a structure from the Materials Project or the Crystallography Open Database and relaxing it with the learned potential PET-OMat"}, "values": {"filled_shells": {"Tl 6s": {"electrons_per_atom": 1.9, "centre_eV": -2.69, "lower_mark_eV": -4.2, "upper_mark_eV": -0.3}, "Tl 6p": {"electrons_per_atom": 0.5, "centre_eV": -1.93, "lower_mark_eV": -3.5, "upper_mark_eV": -1.0}, "Pu 6d": {"electrons_per_atom": 1.7, "centre_eV": -3.55, "lower_mark_eV": -4.3, "upper_mark_eV": -1.8}, "Pu 5f": {"electrons_per_atom": 4.9, "centre_eV": -2.31, "lower_mark_eV": -3.5, "upper_mark_eV": -0.9}, "O 2p": {"electrons_per_atom": 4.1, "centre_eV": -3.58, "lower_mark_eV": -4.2, "upper_mark_eV": -2.2}, "Cl 3p": {"electrons_per_atom": 5.4, "centre_eV": -1.43, "lower_mark_eV": -2.9, "upper_mark_eV": -0.5}}, "shares_within_0.3_eV_of_the_valence_band_top_percent": {"Cl 3p": 64, "Tl 6s": 28, "Pu 5f": 4, "O 2p": 1, "Pu 6d": 1, "Tl 6p": 1, "the rest": 1}, "shares_within_0.3_eV_of_the_conduction_band_bottom_percent": {"Pu 5f": 91, "Cl 3p": 7, "Tl 6p": 1, "the rest": 1}, "shares_of_the_highest_filled_state_percent": {"Cl 3p": 60, "Tl 6s": 32, "Pu 5f": 4, "O 2p": 2, "the rest": 2}, "shares_of_the_lowest_empty_state_percent": {"Pu 5f": 91, "Cl 3p": 6, "Tl 6p": 1, "the rest": 1}, "other_spins_edge_below_the_valence_band_top_eV": 0.04, "other_spins_edge_above_the_conduction_band_bottom_eV": 0.3, "top_and_bottom_have_opposite_spins": true}, "ground_state": {"method": "r²SCAN+U", "program": "dft", "energy_above_hull_meV_per_atom": 106, "magnetic_order": "ferromagnetic", "kind_of_order_is_decided_in_this_method": false}, "notes_on_the_results": {"notes": ["The remaining notes are on the crystal's structure and ground state.", "The ground state's moments on plutonium are the spins alone, without the orbital moments that spin–orbit coupling brings. The real moments on plutonium, and their order, may be quite different, or they may vanish.", "The magnetic order is undecided, since the lowest states are too close to rank with confidence.", "The electrons with a U may settle in several states, and this is the lowest that a search found in this cell."]}, "run_times": {"this_property": ["r²SCAN+U single point with density of states (9 atoms, 80 k-points, 810-point k-mesh for the density of states, spin-polarised): 35 s on 16 vCPUs (AMD EPYC)."]}}